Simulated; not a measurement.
{"formula": "Sc4AlN3", "space_group": "P6_3/mmc", "property": "optical response and colour of a metal", "method": {"name": "r²SCAN", "program": "dft", "known_error": "In our tests on 21 metals, its reflectance near 633 nm missed the measured one by 4 percentage points in the median, but by 19 to 28 in copper, TiN and AuAl₂, and in an earlier test by 38 in VN."}, "notes": ["The spectrum is that of independent particles, without local fields or spin–orbit coupling. The free electrons' damping isn't calculated, but taken as 0.1 eV. The transitions between bands are smeared by 0.1 eV, and their lifetimes, which would smooth peaks and dips, are left out.", "A reflectance is a flat surface's at normal incidence, and the colour is that of its mirror reflection in daylight. They and ε are means over polarisations. The film is free-standing and has that mean ε, and the sunlight is AM1.5G. The sphere is far smaller than the wavelength, and a value for a range is a mean over photon energy.", "The lowest plasmon is taken as the first energy at which ε₁ rises through zero with an ε₂ under 2, or under 5 if that zero is sharp. The strongest peak of energy loss can lie far higher. Over 8 eV ε₁ often grazes zero, so the plasmon can be many eV wide, and another zero could have counted. Its energy hasn't been tested against measurement."], "values": {"unscreened_plasma_energy_of_free_electrons_eV": 3.7, "least_unscreened_plasma_energy_over_polarisations_eV": 1.0, "polarisation_of_plasmon_and_onset": "across c", "lowest_plasmon_eV": 13.38, "interband_onset_eV": null, "reflectance_percent": {"450 nm": 29, "550 nm": 31, "633 nm": 37, "650 nm": 37}, "permittivity_at_633_nm": {"ε1": 0.65, "ε2": 7.2}, "interband_ε2": {"0.5 eV": 8.3, "0.75 eV": 21, "1 eV": 19, "1.25 eV": 19, "1.5 eV": 13, "2 eV": 6.9, "3 eV": 6.7, "5 eV": 6.4}, "colour_CIELAB": {"L*": 63, "a*": 4, "b*": 4, "C*": 5}, "sunlight_absorbed_by_an_opaque_piece_percent": 54, "daylight_through_a_10_nm_film_percent": 52, "width_of_hyperbolic_range_eV": 0.35, "absorption_of_a_small_sphere_in_water_um2_per_um3": {"400 to 700 nm": 21, "700 to 1350 nm": 10}, "mean_interband_ε2_from_800_to_2500_nm": 17}, "structure": {"cell": {"a": 3.194, "c": 24.895}, "sites": [["Sc", "4e", 0, 0, 0.1524], ["Sc", "4f", "1/3", "2/3", 0.0507], ["Al", "2c", "1/3", "2/3", 0.25], ["N", "2a", 0, 0, 0], ["N", "4f", "1/3", "2/3", 0.6063]], "relaxed_in": "r²SCAN", "starting_structure": "a calculated one, made by putting other elements into a structure from the Materials Project or the Crystallography Open Database and relaxing it with the learned potential PET-OMat"}, "ground_state": {"method": "r²SCAN", "program": "dft", "energy_above_hull_meV_per_atom": 38, "magnetic_order": "none"}, "notes_on_the_results": {"notes": ["The free electrons' plasma energy is 3.70 eV (4.5 across c and 1.0 along c). The plasmon is given for light polarised across c, where the crystal conducts best. That polarisation's ε₁ first rises through zero at 2.12 eV, but with an ε₂ of 6.4 that is too damped to count as a plasmon. The lowest zero that is sharp, or has little loss, is the plasmon at 13.38 eV.", "Up to 8 eV, the mean ε₂ of the transitions between bands has local peaks of 23 at 0.9 eV and 8.0 at 4.2 eV. For light polarised across c, the ε₂ of the transitions between bands is already over 1 at 0.3 eV, the lowest energy that is looked at, so no onset is given. A clear window, in which it stays under 1 just above the plasmon, is looked for only where the plasmon lies under 5 eV.", "At 633 nm, by axis, ε is −1.0 + 7.6i across c and 4.0 + 6.4i along c. Depending on the polarisation, it reflects 41% across c and 28% along c, a contrast of 13 points.", "The absorption of a small sphere of it in water has no strong, clear peak between 0.5 and 5 eV, but rises to 45 μm² per μm³ by 5 eV. The sphere's plasmon needs ε₁ near −3.5 and a small ε₂.", "From 0.3 eV, the lowest energy that is looked at, to 0.65 eV the crystal is hyperbolic: ε₁ is negative for one polarisation and positive for another, and in both larger in size than ε₂. The loss matters least at 0.48 eV, where ε is −68 + 28i across c and 24 + 5.6i along c. Its upper end is set by the negative ε₁, and just beyond it ε is −19 + 20i across c."]}, "run_times": {"this_property": ["r²SCAN single point with independent-particle optics (16 atoms, 392 k-points, 109 empty bands): 22 min on 4 vCPUs (AMD EPYC)."]}}